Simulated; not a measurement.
{"fragment": "SiHI3", "formula": "SiHI3", "face": "NiSi₂(111)", "about": "Part of a network of reactions for the thermal atomic layer deposition of NiSi2 on itself. The slab was cut from the crystal at rev-vdW-DF2's lattice (a = 5.437 Å), and is 10.9 Å thick, with its lowest 50% of atoms held and Si outermost. In rev-vdW-DF2 it had the lowest surface energy of 18 endings of 9 low-index faces that aren't polar, each in its smallest cell, at chemical potentials midway between those of the film's equilibria with its two neighbouring solids. In rev-vdW-DF2's tests of this slab with Cl, CO and an adatom, a finer k-mesh than the energies' moved an energy of adsorption by up to 0.02 eV (2.5%), a wider cell (where the site was the same) by 0.009 eV (1.1%), and more held layers by 0.01 eV (1.2%), where the percentages are of those energies' mean size.", "method": "Plane-wave PAW DFT. rev-vdW-DF2 made the structures and vibrations, from starts that learned potentials proposed, and r²SCAN+rVV10, optB88-vdW and RPBE are single points on those structures. optB88-vdW is close kin to rev-vdW-DF2, so their agreement shows little, and RPBE has no dispersion, so it binds large fragments too weakly. A star marks what is adsorbed. Each fragment is alone in its cell on a clean face, where a film that grows is crowded and rough. Energies are electronic, with no zero-point energy unless they say so. The slab is Ni36Si72, with its lowest 54 atoms held, in a cell of 1.15 nm² by 30 Å, with a dipole correction. Its k-mesh is 2×2 shifted for structures and 3×3 shifted for energies, which are extrapolated from a Gaussian smearing of 0.2 eV. Each energy had a search for lower electronic states. rev-vdW-DF2's also tested for a magnet, and the other methods have spin only where it found one. Free molecules and solids were relaxed in rev-vdW-DF2 too, in cells and meshes of their own, and each method has one cutoff for them and the slab. Atoms count as bonded within 1.22 times the sum of their covalent radii plus 0.1 Å, and hollows of different stacking aren't told apart. Wavenumbers are with the slab held still, so by the reduced mass the stretch of a bond to one of its atoms is too low, by up to about half where that atom is much the lighter.", "search": "The learned potential PET-MAD relaxed 112 starts, which were made by bringing the free molecule down onto the face, so a form that lies behind a barrier isn't among them. It then tried 64 changes to the lowest. Another learned potential relaxed 144 more starts. DFT relaxed 5 of the proposed structures.", "known_errors": ["Against 9 binding energies of H, O and small molecules on Ru, Rh and Ir, derived from measurements, the mean absolute error was 0.33 eV (29% of the mean size) in rev-vdW-DF2, 0.49 (43%) in r²SCAN+rVV10, 0.33 (29%) in optB88-vdW and 0.29 (25%) in RPBE. In rev-vdW-DF2, all of them were too strong. RPBE's error is mostly that of NH₃ and two alkanes, which it binds too weakly or not at all. In rev-vdW-DF2, 7 differences between them of over 0.2 eV (0.61 on average) were 25% off, and 100% had the right sign. So rev-vdW-DF2 missed our pass mark (0.2 eV and 25%, with differences under 50% off and 85% right in sign). Trends between faces are barely tested. No measured case had a halogen, a precursor or a large ligand, or was on Mo or a compound.", "A random 75 early fragments were searched again, about three times as hard and from another seed. In rev-vdW-DF2 that found a state over 0.1 eV lower (3% of a mean formation energy) in 6 of them, by at most 0.8 eV. The larger ones among them had had about 50 to 65 starts on PET-MAD, where later ones have 112."], "adsorption_energy_eV": {"reaction": "SiHI3(g) → SiHI3*", "rev-vdW-DF2": -0.69, "r²SCAN+rVV10": -0.69, "optB88-vdW": -0.83, "RPBE": 0.34, "range": "1.17 eV, 184% of their mean size (0.14 eV without RPBE)", "signs": "differ, but only by RPBE's"}, "formation_energy_eV": {"reaction": "3 HI(g) + SiH4(g) → SiHI3* + 3 H2(g)", "rev-vdW-DF2": -2.71, "r²SCAN+rVV10": -2.79, "optB88-vdW": -2.89, "RPBE": -1.47, "range": "1.42 eV, 58% of their mean size (0.18 eV without RPBE)", "signs": "agree"}, "desorption": {"about": "Whole, by detailed balance with an ideal gas, assuming that every collision sticks with no barrier, on 15 sites a nm². It may react sooner. The adsorbate's atoms vibrate harmonically on a rigid slab, with imaginary modes and those under 50 cm⁻¹ raised to that, which understates the entropy of what is loosely bound.", "°C": [200, 300, 400], "rev-vdW-DF2_zero_point_change_on_adsorbing_eV": 0.01, "free_energy_of_adsorption_at_10_Pa_eV": {"rev-vdW-DF2": [0.66, 0.93, 1.2], "r²SCAN+rVV10": [0.66, 0.93, 1.2], "optB88-vdW": [0.53, 0.79, 1.06]}, "log10_rate_constant_per_s": {"rev-vdW-DF2": [10.7, 11.7, 12.5], "r²SCAN+rVV10": [10.7, 11.8, 12.5], "optB88-vdW": [9.2, 10.5, 11.4], "range": [1.5, 1.3, 1.1]}, "unbound_at_this_structure_or_too_weakly_bound_for_a_rate_in": ["RPBE"]}, "in_rev-vdW-DF2": {"bonded": "no bond to the slab", "bonds_to_the_slab_Å": "none, and the nearest contact is 3.84 Å", "own_bonds_Å": {"I1–Si2": 2.46, "Si2–H3": 1.49, "Si2–I4": 2.46, "Si2–I5": 2.46}, "bader_charge_e": -0.01, "bader_charges_e": {"I1": -0.46, "Si2": 1.96, "H3": -0.6, "I4": -0.46, "I5": -0.46}, "work_function_eV": {"clean": 4.74, "with_it": 4.49}, "largest_move_of_a_slab_atom_Å": 0.01, "wavenumbers_cm-1": "10 15 15 27 28 28 70 70 113 266 367 367 672 673 2175", "poses_and_their_eV_above_it_on_the_structures_mesh": [["no bond to the slab", 0.0], ["no bond to the slab", 0.02], ["no bond to the slab", 0.1]], "structure_Å": "I1 0.00 0.00 3.22; Si2 -2.02 -1.16 4.01; H3 -2.02 -1.16 5.49; I4 -4.03 0.00 3.22; I5 -2.02 -3.49 3.22"}, "run_times": ["a search for a fragment's poses with the learned potential PET-MAD (113 atoms): 515 s on 16 vCPUs (AMD EPYC).", "relaxations with a learned potential, and not DFT (113 atoms): 16 s on one shared H100.", "rev-vdW-DF2 relaxation of a slab, 6 runs (108 to 113 atoms): 33 to 484 s each on 16 vCPUs (AMD EPYC, Intel Xeon).", "rev-vdW-DF2 single point on a slab, with a search for lower electronic states, 3 runs (108 to 113 atoms): 26 to 598 s each on 16 vCPUs (AMD EPYC, Intel Xeon).", "r²SCAN+rVV10 single point on a slab, with a search for lower electronic states, 2 runs (108 to 113 atoms): 154 to 183 s each on 16 vCPUs (AMD EPYC).", "optB88-vdW single point on a slab, with a search for lower electronic states, 2 runs (108 to 113 atoms): 47 to 62 s each on 16 vCPUs (AMD EPYC).", "RPBE single point on a slab, with a search for lower electronic states, 2 runs (108 to 113 atoms): 34 to 104 s each on 16 vCPUs (AMD EPYC, Intel Xeon).", "rev-vdW-DF2 force constants of an adsorbate by finite differences in the DFT code (113 atoms): 643 s on 16 vCPUs (Intel Xeon)."]}